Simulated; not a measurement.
{"formula": "Ba2MgAsP", "space_group": "Cmc2_1", "property": "second-order optical susceptibility", "method": {"name": "r²SCAN perturbation theory to third order, for the electrons at low frequency with the ions held, on the structure from r²SCAN+rVV10", "program": "The DFT code, with our own scripts for the figures over directions", "known_error": "In our tests on CdTe, ZnGeP₂, GaAs and ZnO, whose gaps in r²SCAN are under 1.5 eV, the largest entries were 1.2, 1.2, 1.35 and 3.2 times those measured with infrared light (ZnO's by Zu et al., arXiv:2304.14532), and a smaller entry was far rougher."}, "notes": ["The response has local fields but no excitons, and keeps r²SCAN's own gap, which is about 1.1 eV on its k-mesh, though a mesh can miss the band edges.", "d is half of χ⁽²⁾, in Voigt's notation with x, y and z along a, b and c. Symmetry, and Kleinman's at low frequency, gives the entries that aren't listed, and all change sign in the inverted crystal.", "A powder's d is Kurtz and Perry's root mean square over orientations, which ignores phase matching. The largest d is a size, without its sign."], "caution": "The crystal's structure or ground state is in some doubt; see the notes after the results.", "structure": {"cell": {"a": 4.509, "b": 17.039, "c": 8.137}, "sites": [["Ba", "4a", 0, 0.0446, 0], ["Ba", "4a", 0, 0.2064, 0.3359], ["Mg", "4a", 0, 0.4058, 0.1432], ["As", "4a", 0, 0.4427, 0.8047], ["P", "4a", 0, 0.1666, 0.7128]], "relaxed_in": "r²SCAN+rVV10", "starting_structure": "a calculated one from the Open Quantum Materials Database"}, "values": {"powder_d_pm_per_V": 13.2, "largest_d_with_pump_and_harmonic_polarised_alike_pm_per_V": 28.3, "light_polarised_for_that_d": "along c", "d_pm_per_V": {"d33": 28.3, "d31": -13.2, "d32": -5.93}, "refractive_indices_for_light_polarised": {"along a": 2.809, "along b": 2.73, "along c": 2.842}, "miller_ratio_pm_per_V": 0.042}, "ground_state": {"method": "r²SCAN+rVV10", "program": "dft", "energy_above_hull_meV_per_atom": 1, "magnetic_order": "none"}, "notes_on_the_results": {"notes": ["Miller's ratio is the powder's d over the cube of the mean linear susceptibility. The run bounds its own numerical error at 0.07 pm/V in an entry of d.", "The remaining notes are on the crystal's structure and ground state.", "At its size, the gap in r²SCAN+rVV10 is typically 20 to 40% too narrow, by our tests, and can be under half the real one."]}, "run_times": {"this_property": ["r²SCAN DFPT Raman tensors and χ⁽²⁾ with their ground state (10 atoms, 75 k-points, 847-point k-mesh for the density and further k-points of its own for the field's response): 5.5 min on 16 vCPUs (AMD EPYC)."]}}